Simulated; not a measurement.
{"formula": "PrRu4P12", "space_group": "Im-3", "property": "magnetic order and moments", "units": {"net spin moment": "μB per formula unit"}, "notes": ["A ground state's magnetic order is among collinear orders.", "A ground state's net spin moment is of the spins alone.", "A hybrid's magnetic order is among a few collinear orders from r²SCAN's search.", "The starting structure is a calculated one from the Materials Project, with 17 atoms in the primitive cell.", "Our PAW files hold the 4f electrons of Pr in the core, as those of a trivalent ion, so its 4f moments and levels are left out unless a method treats that shell by name.", "Each ground state has the lowest of a few collinear magnetic orders, which needn't be the real crystal's.", "A method without structure_from relaxed the crystal itself. Its time sums all of its runs on this crystal, with any search of magnetic orders. A method with structure_from starts from that ground state, whose runs its time leaves out, and so does one with relaxed_again_from, which then relaxes the crystal by its own method. Runs on elements and free atoms, which many crystals share, are mostly left out too. Machines differ, so like runs' times can differ severalfold. K-points are counted before symmetry."], "calculated": {"the local density approximation": [{"method": "LDA", "program": "our DFT code", "values": {"magnetic order": "none", "net spin moment": 0.0}, "vCPU_hours": 0.098, "longest_run": "Our DFT code, LDA single point (17 atoms, 32 k-points, spin-polarised): 14 s on 4 vCPUs (Intel Xeon)"}], "GGAs": [{"method": "AM05", "program": "VASP 6.6.1", "values": {"magnetic order": "none", "net spin moment": 0.0}}, {"method": "BLYP", "program": "our DFT code", "values": {"magnetic order": "none", "net spin moment": 0.0}, "vCPU_hours": 0.13, "longest_run": "Our DFT code, BLYP single point with band energies (17 atoms, 6×6×6 k-mesh, bands at 59 k-points): 30 s on 4 vCPUs (Intel Xeon)"}, {"method": "PBE", "program": "our DFT code", "values": {"magnetic order": "none", "net spin moment": 0.0}, "vCPU_hours": 0.16, "longest_run": "Our DFT code, PBE relaxation (17 atoms, 6×6×6 k-mesh, 5 steps): 20 s on 16 vCPUs (Intel Xeon)"}, {"method": "PBEsol", "program": "our DFT code", "values": {"magnetic order": "none", "net spin moment": 0.0}, "vCPU_hours": 0.12, "longest_run": "Our DFT code, PBEsol single point with band energies (17 atoms, 6×6×6 k-mesh, bands at 57 k-points): 25 s on 4 vCPUs (Intel Xeon)"}, {"method": "revPBE", "program": "our DFT code", "values": {"magnetic order": "none", "net spin moment": 0.0}, "vCPU_hours": 0.17, "longest_run": "Our DFT code, revPBE relaxation (17 atoms, 6×6×6 k-mesh, 5 steps): 23 s on 16 vCPUs (Intel Xeon)"}, {"method": "RPBE", "program": "our DFT code", "values": {"magnetic order": "none", "net spin moment": 0.0}, "vCPU_hours": 0.11, "longest_run": "Our DFT code, RPBE single point with band energies (17 atoms, 6×6×6 k-mesh, bands at 57 k-points): 14 s on 4 vCPUs (AMD EPYC)"}], "GGAs with dispersion forces": [{"method": "BEEF-vdW", "program": "VASP 6.6.1", "values": {"magnetic order": "none", "net spin moment": 0.0}}, {"method": "optB86b-vdW", "program": "VASP 6.6.1", "values": {"magnetic order": "none", "net spin moment": 0.0}}, {"method": "optB88-vdW", "program": "VASP 6.6.1", "values": {"magnetic order": "none", "net spin moment": 0.0}}, {"method": "PBE+D3", "program": "our DFT code", "values": {"magnetic order": "none", "net spin moment": 0.0}, "vCPU_hours": 0.096, "longest_run": "Our DFT code, PBE+D3 single point (17 atoms, 32 k-points, spin-polarised): 20 s on 4 vCPUs (Intel Xeon)"}, {"method": "rev-vdW-DF2", "program": "VASP 6.6.1", "values": {"magnetic order": "none", "net spin moment": 0.0}}, {"method": "revPBE+D3", "program": "our DFT code", "values": {"magnetic order": "none", "net spin moment": 0.0}, "vCPU_hours": 0.11, "longest_run": "Our DFT code, revPBE+D3 single point (17 atoms, 7×7×7 k-mesh): 14 s on 4 vCPUs (Intel Xeon)"}, {"method": "rVV10", "program": "VASP 6.6.1", "values": {"magnetic order": "none", "net spin moment": 0.0}}, {"method": "vdW-DF-cx", "program": "VASP 6.6.1", "values": {"magnetic order": "none", "net spin moment": 0.0}}, {"method": "vdW-DF2", "program": "VASP 6.6.1", "values": {"magnetic order": "none", "net spin moment": 0.0}}, {"method": "vdW-DF3-opt2", "program": "VASP 6.6.1", "values": {"magnetic order": "none", "net spin moment": 0.0}}], "meta-GGAs": [{"method": "LAK", "program": "VASP 6.6.1", "values": {"magnetic order": "none", "net spin moment": 0.0}}, {"method": "MS2", "program": "VASP 6.6.1", "values": {"magnetic order": "none", "net spin moment": 0.0}}, {"method": "OFR2", "program": "VASP 6.6.1", "values": {"magnetic order": "none", "net spin moment": 0.0}}, {"method": "revTPSS", "program": "VASP 6.6.1", "values": {"magnetic order": "none", "net spin moment": 0.0}}, {"method": "r²SCAN", "program": "our DFT code", "values": {"magnetic order": "none", "net spin moment": 0.0}, "vCPU_hours": 0.16, "longest_run": "Our DFT code, r²SCAN single point (17 atoms, 32 k-points, spin-polarised): 15 s on 4 vCPUs (AMD EPYC)"}, {"method": "r²SCAN", "program": "VASP 6.6.1", "values": {"magnetic order": "none", "net spin moment": 0.0}}, {"method": "r²SCAN+D3", "program": "our DFT code", "values": {"magnetic order": "none", "net spin moment": 0.0}, "vCPU_hours": 0.12, "longest_run": "Our DFT code, r²SCAN+D3 single point (17 atoms, 7×7×7 k-mesh): 16 s on 4 vCPUs (Intel Xeon)"}, {"method": "r²SCAN+D4", "program": "our DFT code", "values": {"magnetic order": "none", "net spin moment": 0.0}, "vCPU_hours": 0.17, "longest_run": "Our DFT code, r²SCAN+D4 single point (17 atoms, 32 k-points, spin-polarised): 22 s on 4 vCPUs (Intel Xeon)"}, {"method": "r²SCAN+rVV10", "program": "our DFT code", "values": {"magnetic order": "none", "net spin moment": 0.0}, "vCPU_hours": 0.13, "longest_run": "Our DFT code, r²SCAN+rVV10 single point (17 atoms, 5×5×5 k-mesh, spin-polarised, light settings): 15 s on 4 vCPUs (Intel Xeon)"}, {"method": "SCAN", "program": "VASP 6.6.1", "values": {"magnetic order": "none", "net spin moment": 0.0}}], "hybrid functionals": [{"method": "B3LYP", "program": "our DFT code", "qualified_as": {"magnetic order": "with moments that are too faint to trust"}, "values": {"magnetic order": "ferromagnetic", "net spin moment": 0.59}, "vCPU_hours": 6.3, "longest_run": "Our DFT code, B3LYP relaxation (17 atoms, 4×4×4 k-mesh, spin-polarised, 5 steps): 11 min on 16 vCPUs (AMD EPYC)"}, {"method": "HSE06", "program": "our DFT code", "values": {"magnetic order": "none", "net spin moment": 0.0}, "vCPU_hours": 2.8, "longest_run": "Our DFT code, HSE06 single point (17 atoms, 4×4×4 k-mesh, spin-polarised): 5.2 min on 16 vCPUs (AMD EPYC)"}, {"method": "HSE06+D3", "program": "our DFT code", "values": {"magnetic order": "none", "net spin moment": 0.0}, "vCPU_hours": 4.1, "longest_run": "Our DFT code, HSE06+D3 relaxation (17 atoms, 4×4×4 k-mesh, 5 steps): 5.5 min on 16 vCPUs (Intel Xeon)"}, {"method": "HSEsol", "program": "our DFT code", "values": {"magnetic order": "none", "net spin moment": 0.0}, "vCPU_hours": 2.2, "longest_run": "Our DFT code, HSEsol relaxation (17 atoms, 4×4×4 k-mesh, 5 steps): 4.5 min on 16 vCPUs (Intel Xeon)"}, {"method": "PBE0", "program": "our DFT code", "qualified_as": {"magnetic order": "with moments that are too faint to trust"}, "values": {"magnetic order": "ferromagnetic", "net spin moment": 0.59}, "vCPU_hours": 4.0, "longest_run": "Our DFT code, PBE0 relaxation (17 atoms, 4×4×4 k-mesh, spin-polarised, 5 steps): 4.8 min on 16 vCPUs (AMD EPYC)"}, {"method": "r²SCAN0", "program": "our DFT code", "qualified_as": {"magnetic order": "with moments that are too faint to trust"}, "values": {"magnetic order": "ferromagnetic", "net spin moment": 0.59}, "vCPU_hours": 5.2, "longest_run": "Our DFT code, r²SCAN0 relaxation (17 atoms, 4×4×4 k-mesh, spin-polarised, 5 steps): 5.6 min on 16 vCPUs (AMD EPYC)"}, {"method": "r²SCANh", "program": "our DFT code", "qualified_as": {"magnetic order": "with moments that are too faint to trust"}, "values": {"magnetic order": "ferromagnetic", "net spin moment": 0.56}, "vCPU_hours": 3.2, "longest_run": "Our DFT code, r²SCANh relaxation (17 atoms, 4×4×4 k-mesh, spin-polarised, 4 steps): 5.4 min on 16 vCPUs (Intel Xeon)"}]}}